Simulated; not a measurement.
{"formula": "GaTe", "space_group": "C2/m", "property": "point defect", "of": {"defect": "Se on Te's site", "site": ["Te", "4i", 0.3395, 0, 0.3249]}, "method": {"name": "HSE06 supercell at one k-point, with the atoms held where r²SCAN+rVV10 left them after a search in PBEsol, and corrected for its size", "program": "VASP 6.6.1, with our DFT code for the band gap and the permittivities, and pydefect 0.10.1 for the correction", "known_error": "This sort of defect wasn't checked systematically, but donors' levels deeper than 0.1 eV were 0.3 eV from measured ones on average, and anion vacancies' 0.5 eV."}, "notes": ["Charges from +2 to −2 were calculated, in a supercell of 48 atoms whose images lie 10.7 Å apart. There, at one mean-value k-point, away from Γ, VASP relaxed 16 defect structures with PBEsol, and then, with r²SCAN+rVV10, the best at each charge that the defect held. A relaxation stops, often at its first step in the second functional, once it is predicted to gain under 4 meV more in the first or 8 meV in the second, and that gain is counted. One that runs out of steps may have up to 50 meV left. The size correction (after Kumagai and Oba) uses a static permittivity of 7.7 to 12.3 by axis. Of three sites it is on the one that is lowest at a charge of 0, by 0.01 and 0.03 eV in PBEsol. Its other charges were started only there, and on another site its levels may differ.", "An electron that might trap itself beside it wasn't sought. Only the nearest neighbours are listed, so longer bonds may be left out.", "The remaining notes are on the crystal's structure and ground state.", "The gap in r²SCAN+rVV10 is typically 20 to 30% too narrow, by our tests."], "structure": {"cell": {"a": 17.595, "b": 4.084, "c": 10.543, "beta": 105.3}, "sites": [["Ga", "4i", 0.0629, 0, 0.0824], ["Ga", "4i", 0.2604, 0, 0.6986], ["Ga", "4i", 0.3623, 0, 0.583], ["Te", "4i", 0.0409, 0, 0.3253], ["Te", "4i", 0.3395, 0, 0.3249], ["Te", "4i", 0.345, 0, 0.9482]], "relaxed_in": "r²SCAN+rVV10", "starting_structure": "a measured one from the Crystallography Open Database"}, "values": {"host_band_gap_eV": 1.68, "stable_charges": [0], "transition_levels": []}, "ground_state": {"method": "r²SCAN+rVV10", "program": "our DFT code", "energy_above_hull_meV_per_atom": 0, "magnetic_order": "none"}, "notes_on_the_results": {"notes": ["VASP then ran HSE06 on one of the defect's structures and on the perfect cell, with the atoms held. Those are the states that were stable in r²SCAN or might become so, and the hybrid hasn't tested any other charge. The valence-band top is the perfect cell's highest level, moved by r²SCAN's step from its k-point to the true top, and the gap of 1.7 eV is HSE06's by our DFT code. These values leave out spin–orbit coupling, which narrows the ground state's gap by 0.05 eV.", "The defect is neutral at every Fermi level, with no level found in the gap. No positive state was found to be stable in the gap. No negative state was found to be stable in the gap.", "Counting from the valence-band top, the study from r²SCAN+rVV10's energies, in the same gap, has no level in the gap.", "At a charge of 0, it has 3 Ga at 2.48 to 2.50 Å, where Te had 3 Ga at 2.66 Å."]}, "run_times": {"this_property": ["Our DFT code, r²SCAN single point, 2 runs (12 atoms): 7 s (36 k-points) and 12 s (120 k-points) on 4 vCPUs (AMD EPYC).", "Our DFT code, r²SCAN single point with band energies (12 atoms, 36 k-points, bands at 63 k-points): 13 s on 16 vCPUs (AMD EPYC).", "Our DFT code, r²SCAN single point with band energies, 4 runs (12 atoms): from 7 s (36 k-points, bands at 11 k-points) to 15 s (60 k-points, bands at 4 k-points) on 4 vCPUs (AMD EPYC), summing to 44 s.", "Our DFT code, HSE06 single point with band energies (12 atoms, 60 k-points, bands at 5 k-points): 2.7 min on 32 vCPUs (AMD EPYC).", "Our DFT code, r²SCAN DFPT Γ-point phonons, permittivity and Born charges with their ground state (12 atoms, 60 k-points, further k-points of its own for the field's response): 3.0 min on 16 vCPUs (AMD EPYC).", "pydefect, finite-size charge corrections, 14 runs: 2 to 4 s each on 4 vCPUs (AMD EPYC), summing to 40 s.", "Its runs, timed or not, include those on the perfect crystal, and the semilocal search for the defect's structures."]}}